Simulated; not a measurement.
{"formula": "Co4(SeO3)3Cl2", "space_group": "Pnma", "property": "magnetic ground state among collinear orders", "method": {"name": "r²SCAN+U (U = 2.3 eV on Co)", "program": "dft", "known_error": "On oxides and halides with a U in our tests, it told rightly whether a magnet has a net moment or is an antiferromagnet in 158 of 184, missed measured ordered moments by 0.3 μB on average, and gave an order to 10 of 11 that really have none. Its competing phases and elements may have used any of our builds. Put on one zero, their energies agreed within 0.13 meV per atom in nine of ten, but about one magnetic run in fifty ended in another state."}, "notes": ["The moments are spins alone, and a site's is that within a sphere whose radius is about 0.4 of its atom's shortest bond.", "A label such as Co1 counts that element's sites, in the structure's order.", "In our tests on oxides, the gap in r²SCAN with a U missed measured ones by 0.5 eV on average, and was about as often too wide as too narrow."], "caution": "Some of these results are doubtful; see the notes after them.", "structure": {"cell": {"a": 8.025, "b": 14.45, "c": 9.713}, "sites": [["Co", "8d", 0.0352, 0.1268, 0.2336], ["Co", "8d", 0.2022, 0.5229, 0.9982], ["Se", "4c", 0.2423, 0.25, 0.4576], ["Se", "8d", 0.0269, 0.5777, 0.2886], ["Cl", "8d", 0.2291, 0.6307, 0.5851], ["O", "4c", 0.0966, 0.25, 0.3262], ["O", "8d", 0.0087, 0.0199, 0.8664], ["O", "8d", 0.1016, 0.0221, 0.3649], ["O", "8d", 0.137, 0.6573, 0.913], ["O", "8d", 0.1651, 0.0901, 0.6469]], "relaxed_in": "r²SCAN+U (U = 2.3 eV on Co)", "starting_structure": "a calculated one from the Materials Project"}, "values": {"magnetic_order": "antiferromagnetic", "kind_of_order_is_decided_in_this_method": true, "net_moment_μB_per_formula_unit": 0.0, "site_moments_μB": {"Co1": [2.57, -2.57], "Co2": [2.6, -2.6], "Cl": [0.05, -0.05], "O2": [0.06, -0.06], "O4": [0.04, -0.04]}, "list_of_orders": [{"order": "the ground state's order (spins opposed in none of the Co1–Co2 pairs at 3.31 Å, none of the Co2–Co2 pairs at 3.31 Å and all of the Co1–Co1 pairs at 3.56 Å)", "energy_meV_per_magnetic_atom": -10.3}, {"order": "spins opposed in all of the Co1–Co2 pairs at 3.31 Å, all of the Co2–Co2 pairs at 3.31 Å and all of the Co1–Co1 pairs at 3.56 Å", "energy_meV_per_magnetic_atom": -9.8}, {"order": "spins opposed in all of the Co1–Co2 pairs at 3.31 Å, none of the Co2–Co2 pairs at 3.31 Å and all of the Co1–Co1 pairs at 3.56 Å", "energy_meV_per_magnetic_atom": -9.1}, {"order": "parallel spins", "energy_meV_per_magnetic_atom": 0}]}, "ground_state": {"method": "r²SCAN+U", "program": "dft", "energy_above_hull_meV_per_atom": 0}, "notes_on_the_results": {"notes": ["By their coarse meshes of k-points, the list's energies can be several meV off.", "Spins are parallel out to 3.42 Å, and opposed in all of the Co1–Co1 pairs at 3.56 Å and in all of the Co1–Co2 pairs at 3.65 Å.", "This is the lowest state found from 85 collinear starts. The list's distances and energies, per Co, are from rougher runs with fewer k-points, on the structure relaxed from parallel spins. With the full k-points, and relaxed only where that promised a gain, this state lies 10.3 meV per Co below parallel spins. Relaxing this order promised next to no gain, so its structure is the one to which the parallel start relaxed. The list leaves out further states, from −8.6 up.", "The electrons with a U may settle in several states, and this is the lowest that a search found in this cell."]}}